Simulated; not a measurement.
{"formula": "BaYCuSeS2", "space_group": "Cmcm", "property": "large polarons", "method": {"name": "r²SCAN, by Fröhlich's model and Feynman's solution of it, from the band masses, the Born charges and the vibrations at Γ", "program": "dft", "known_error": "In our tests on six simple semiconductors and halides, the electrons' coupling lay within 20% of the value that follows from measurements in five (listed by Devreese, arXiv:cond-mat/0004497) and was half of it in CuCl (whose measured phonon we took from memory), and holes, edges of d or f bands and compounds of Pb, Bi or Po weren't tested."}, "notes": ["Spin–orbit coupling is left out. Where an edge is made of the levels of Se, other than s levels, it can change that carrier's mass severalfold, and the other values change with the mass.", "Masses are in electron masses, at the polar phonons' energy from each band edge, and α is the Fröhlich coupling. The model leaves out short-range forces, which can trap a carrier whatever its α.", "Here k is in the reciprocal vectors of the cell that is given.", "The remaining notes are on the crystal's structure and ground state.", "r²SCAN puts Cu's and Ag's filled d levels too high, so such a compound's gap is typically 0.6 to 1.1 eV too narrow, and can close."], "caution": "Some of these results are doubtful; see the notes after them.", "structure": {"cell": {"a": 4.056, "b": 13.781, "c": 10.526}, "sites": [["Ba", "4c", 0, 0.2439, 0.25], ["Y", "4a", 0, 0, 0], ["Cu", "4c", 0, 0.532, 0.25], ["Se", "4c", 0, 0.9259, 0.25], ["S", "8f", 0, 0.3732, 0.5679]], "relaxed_in": "r²SCAN", "starting_structure": "a calculated one from the Open Quantum Materials Database"}, "values": {"electron_frohlich_coupling": 1.9, "electron_polaron_binding_meV": 52, "electron_polaron_mass_m_e": 0.98, "hole_frohlich_coupling": 2.09, "hole_polaron_binding_meV": 57, "hole_polaron_mass_m_e": 1.2, "mean_longitudinal_polar_phonon_meV": 27}, "ground_state": {"method": "r²SCAN", "program": "dft", "energy_above_hull_meV_per_atom": 21, "magnetic_order": "none"}, "notes_on_the_results": {"notes": ["ε∞ is 6.10 and ε₀ is 14.8, and 1/ε∞ − 1/ε₀, as a mean over directions, is 0.0958. The longitudinal polar modes that screen most lie between 14 and 36 meV.", "Electrons, at the zone-boundary point k = (0, 1, 0): the conductivity mass is 0.66, and α uses ⟨√m⟩² = 0.72. Summed over the polar modes, α is 1.90, and with a mean phonon of 27 meV the length √(ħ/2mω) is 14.1 Å. The polaron is bound by 52.0 meV, and its mass is 0.98. By direction and band, the masses run from about 0.37 to 1.2 or more, so one mass stands for them only roughly.", "Holes, at Γ: the conductivity mass is 0.71, and α uses ⟨√m⟩² = 0.86. Summed over the polar modes, α is 2.09, and with a mean phonon of 26 meV the length √(ħ/2mω) is 13.0 Å. The polaron is bound by 56.9 meV, and its mass is 1.2. With the band's anisotropy, the coupling is taken to add to the polaron's mass as α = 2.57 would in a round band. By direction and band, the masses run from about 0.31 to 2.1 or more, so one mass stands for them only roughly.", "With so narrow a calculated gap, ε∞ and a light band's mass can be far off, and the polarons' values with them."]}, "run_times": {"this_property": ["r²SCAN DFPT Γ-point phonons, permittivity and Born charges with their ground state (12 atoms, 96 k-points, further k-points of its own for the field's response): 1.7 min on 16 vCPUs (AMD EPYC).", "r²SCAN single point with band energies, 2 runs (12 atoms, 48 k-points, bands at 56 k-points): 22 s each on 4 vCPUs (AMD EPYC).", "Together these used 30 vCPU-minutes."]}}